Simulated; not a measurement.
{"formula": "C16H18ClNO3", "space_group": "P2_1", "property": "Bader charges", "method": {"name": "r²SCAN+rVV10, with Bader's analysis of the density", "program": "our DFT code", "known_error": "In our tests on over 100 crystals, our DFT code's and VASP's mean charges of an element differed by 0.01 e in the median, and by about 0.3 e at most, in perchlorates, where our DFT code's match a calculation with all the electrons."}, "notes": ["Sites are numbered by element in the order of the structure's list, and are given only where an element's atoms differ by 0.05 e or more.", "A Bader charge is not an oxidation state: in a salt it's usually smaller, and in an alloy it also counts how the atoms share the space.", "Our own script averages the atoms' charges, and gives any maximum of the density on a bond between two like atoms of a non-metal or metalloid to those atoms.", "The remaining notes are on the crystal's structure and ground state.", "In a crystal of molecules, the gap in r²SCAN+rVV10 was typically 35 to 45% narrower than by G₀W₀ in our tests."], "caution": "The crystal's structure or ground state is in some doubt; see the notes after the results.", "structure": {"cell": {"a": 10.447, "b": 5.786, "c": 12.641, "beta": 107.3}, "sites": [["C", "2a", -0.0116, 0, 0.1073], ["C", "2a", 0.0678, 0.3674, 0.7003], ["C", "2a", 0.0108, 0.7266, 0.255], ["C", "2a", 0.0885, 0.6425, 0.8471], ["C", "2a", 0.039, 0.7931, 0.1587], ["C", "2a", 0.1171, 0.5776, 0.7504], ["C", "2a", 0.2037, 0.7291, 0.7026], ["C", "2a", 0.2519, 0.2861, 0.476], ["C", "2a", 0.2969, 0.195, 0.2659], ["C", "2a", 0.3418, 0.626, 0.7165], ["C", "2a", 0.301, 0.1574, 0.1585], ["C", "2a", 0.3522, 0.4383, 0.4415], ["C", "2a", 0.3413, 0.4028, 0.32], ["C", "2a", 0.3491, 0.3302, 0.1046], ["C", "2a", 0.3877, 0.5757, 0.2634], ["C", "2a", 0.3917, 0.5412, 0.1556], ["H", "2a", 0.0117, 0.0535, 0.033], ["H", "2a", 0.0352, 0.8098, 0.5676], ["H", "2a", 0.0908, 0.3138, 0.6257], ["H", "2a", 0.0514, 0.5668, 0.2962], ["H", "2a", 0.1265, 0.8059, 0.8864], ["H", "2a", 0.1029, 0.6846, 0.1259], ["H", "2a", 0.1402, 0.6263, 0.5347], ["H", "2a", 0.185, 0.9069, 0.5531], ["H", "2a", 0.2141, 0.8986, 0.7426], ["H", "2a", 0.2591, 0.0585, 0.3074], ["H", "2a", 0.268, -0.0052, 0.1172], ["H", "2a", 0.3335, 0.4514, 0.682], ["H", "2a", 0.3291, 0.6194, 0.4539], ["H", "2a", 0.3964, 0.615, 0.8044], ["H", "2a", 0.3996, 0.7323, 0.6758], ["H", "2a", 0.424, 0.7369, 0.3057], ["H", "2a", 0.4286, 0.6743, 0.1119], ["H", "2a", 0.4538, 0.9907, 0.5064], ["O", "2a", 0.1359, 0.3695, 0.4613], ["O", "2a", 0.2893, 0.0904, 0.5158], ["O", "2a", 0.4823, 0.3816, 0.5092], ["N", "2a", 0.136, 0.7724, 0.5818], ["Cl", "2a", 0.3587, 0.2764, 0.9718]], "relaxed_in": "r²SCAN+rVV10", "starting_structure": "a measured one from the Crystallography Open Database"}, "values": {"mean_charges_e": {"C": 0.14, "H": 0.16, "O": -1.25, "N": -1.19, "Cl": -0.27}, "charges_of_unlike_sites_e": {"C1": -0.03, "C2": -0.07, "C3": -0.05, "C4": -0.03, "C5": -0.05, "C6": -0.03, "C7": 0.32, "C8": 1.72, "C9": -0.03, "C10": -0.03, "C11": 0.01, "C12": 0.56, "C13": -0.02, "C14": 0.02, "C15": -0.04, "C16": -0.01, "H1": 0.05, "H2": 0.51, "H3": 0.06, "H4": 0.09, "H5": 0.04, "H6": 0.05, "H7": 0.5, "H8": 0.53, "H9": 0.04, "H10": 0.07, "H11": 0.06, "H12": 0.02, "H13": 0.05, "H14": 0.04, "H15": 0.05, "H16": 0.1, "H17": 0.07, "H18": 0.63, "O1": -1.31, "O2": -1.27, "O3": -1.17}, "mean_basin_volumes_Å3": {"C": 10.1, "H": 5.6, "O": 16.0, "N": 13.3, "Cl": 32.5}}, "ground_state": {"method": "r²SCAN+rVV10", "program": "our DFT code", "energy_above_hull_meV_per_atom": 182, "magnetic_order": "none"}, "notes_on_the_results": {"notes": ["The basins leave out 2% of the cell, where the density is under 0.001 electrons per bohr³.", "The remaining notes are on the crystal's structure and ground state.", "The crystal's relaxation moved far from the starting structure.", "Its volume ends 8% smaller than in the measured structure from which it began. The calculation leaves out thermal and zero-point expansion."]}, "run_times": {"this_property": ["Our DFT code, r²SCAN+rVV10 single point with Bader charges (78 atoms, 60 k-points): 76 s on 16 vCPUs (Intel Xeon)."]}}